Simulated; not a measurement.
{"material": "amorphous Co₆₉Y₂₄B₇", "nominal_atomic_percent": {"B": 7.0, "Co": 69.0, "Y": 24.0}, "how_its_cells_were_made": "The learned potential PET-OMat-S 1.0 cooled 4 melts of about 100 atoms (starting temperature 3300 to 3600 K) at 90 to 99 K/ps, with its pressure corrected to DFT's, to 45% of their starting temperature, and then to 300 K in a few ps. VASP, in r²SCAN at one k-point, with collinear spin from a ferromagnetic start, then relaxed each glass's atoms and volume at 0 K. So fast a quench leaves more disorder than a real glass has, and the composition may really crystallise or unmix.", "cell": "Number 3 of 4. One cell's values scatter about the glass's.", "atoms_in_the_cell": {"B": 7, "Co": 69, "Y": 24}, "structure": {"method": "A learned potential's quench, relaxed in r²SCAN by VASP.", "cubic_cell_side_angstrom": 11.485, "positions_angstrom": {"B": [[5.89, 9.65, 10.6], [8.34, 3.1, 7.7], [9.43, 5.28, 1.16], [7.37, 2.83, 1.13], [4.47, 1.91, 1.91], [3.68, 0.34, 6.84], [3.33, 2.78, 4.65]], "Co": [[0.81, 5.15, 6.51], [8.33, 10.27, 3.41], [11.46, 5.02, 0.37], [0.24, 9.42, 8.07], [9.62, 5.68, 10.61], [3.65, 0.65, 0.41], [0.55, 9.19, 10.41], [2.99, 3.9, 6.25], [1.13, 3.63, 2.01], [11.24, 6.46, 4.63], [1.49, 3.65, 10.77], [4.71, 7.68, 7.32], [7.9, 6.61, 0.88], [5.36, 0.67, 8.04], [1.39, 1.35, 0.01], [8.44, 3.99, 2.42], [6.88, 0.64, 4.18], [2.55, 8.35, 10.79], [3.84, 4.53, 10.55], [2.76, 6.3, 6.95], [1.76, 10.54, 0.4], [4.62, 6.69, 5.3], [3.64, 3.45, 2.9], [8.44, 4.84, 8.86], [9.34, 0.67, 4.4], [8.41, 1.3, 2.28], [3.11, 2.99, 0.77], [8.14, 8.64, 5.95], [5.49, 2.37, 0.22], [8.61, 10.9, 0.96], [2.47, 8.41, 8.08], [0.19, 1.0, 4.94], [4.1, 9.9, 0.0], [7.88, 11.0, 5.95], [3.76, 6.34, 9.08], [4.28, 9.9, 7.23], [2.45, 4.18, 8.56], [1.14, 3.17, 4.42], [8.07, 2.59, 4.27], [10.75, 4.81, 2.83], [4.52, 8.6, 9.52], [10.58, 2.43, 3.35], [0.94, 2.71, 6.85], [2.45, 1.34, 5.66], [7.95, 8.81, 1.68], [7.61, 1.33, 11.25], [7.94, 4.19, 11.29], [4.63, 1.35, 3.99], [4.86, 5.17, 7.14], [7.25, 4.6, 6.9], [5.97, 8.13, 0.48], [6.76, 6.81, 6.31], [8.58, 2.57, 9.61], [3.09, 2.04, 7.85], [0.86, 7.55, 6.43], [9.44, 9.85, 7.95], [5.43, 11.45, 5.83], [3.5, 2.23, 10.08], [7.65, 10.57, 10.45], [7.61, 0.68, 8.78], [5.55, 0.28, 10.32], [0.93, 8.29, 3.81], [4.75, 2.19, 6.22], [7.2, 1.98, 6.38], [2.44, 5.38, 0.98], [4.03, 6.79, 11.37], [0.97, 0.28, 7.29], [1.13, 1.83, 9.15], [6.23, 2.39, 2.65]], "Y": [[2.22, 0.89, 2.85], [8.51, 6.76, 3.65], [10.95, 10.82, 2.16], [6.48, 6.48, 9.66], [9.7, 6.99, 7.4], [2.77, 11.0, 9.28], [10.57, 9.63, 5.3], [10.57, 11.48, 10.11], [9.28, 8.41, 10.61], [9.9, 4.03, 5.54], [10.88, 3.82, 8.83], [2.5, 9.81, 5.45], [5.96, 9.04, 4.51], [3.32, 8.38, 2.11], [9.88, 1.05, 7.12], [10.22, 2.65, 0.6], [5.86, 3.17, 8.99], [5.93, 11.11, 1.66], [6.7, 9.58, 8.04], [5.56, 5.07, 1.44], [5.78, 4.2, 4.65], [1.01, 6.47, 9.58], [2.26, 5.68, 3.92], [11.4, 7.41, 1.49]]}}, "density": {"method": "The volume that VASP's r²SCAN gave after the learned potential's quench.", "known_error": "Against 31 measured amorphous metals it was 3% high on average, and its root-mean-square error in a change was 9%.", "g_per_cm3": 6.88}}